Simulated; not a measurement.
{"molecule": "SnClBr2", "what": "The cross section and rate for the ionisation of dibromochlorotin by electrons, with its polarisability, in the gas", "formula": "Br2ClSn", "about": "Each species is calculated as one molecule in vacuum, in its lowest form found. Molecules are chosen to fill series, and some have never been made.", "series": ["The ions of MClBr2, in the gas", "The ions of SnBr2X, in the gas", "The ions of SnClX2, in the gas", "The ions of SnClₙBr2, in the gas", "The ions of SnCl₃₋ₙBrₙ, in the gas", "The ions of SnClBrₙ, in the gas"], "method": {"structure": "The lowest form found of the neutral, a doublet, from starts that the learned potential OrbMol-v2 proposed. It was relaxed in ωB97X-D3(BJ), in PySCF.", "cross_section": "The binary-encounter-Bethe (BEB) model of Kim and Rudd (Phys. Rev. A 50, 3954), a formula with no fitted constant, on the binding and kinetic energies of Hartree–Fock orbitals from PySCF 2.15.1. Those are in def2-TZVP. The level with the largest share (91%) of the orbital that ωB97X-D3(BJ)'s ion lacks is moved to ωB97M-V's vertical ionisation energy, as is any that lies above that, and the others keep Hartree–Fock's energies, which are often too deep. The rates depend strongly on those levels, so they're rougher than the peak. It's the total over all the ions that a collision gives, but leaves out excitation followed by autoionisation. Orbitals of like energies are listed together. Atoms beyond Ne have that basis uncontracted, and SBKJC core potentials, after Huo and Kim (Chem. Phys. Lett. 319, 576). Ionisation from those cores is left out.", "on_G₀W₀'s_levels": "The same sum, on ωB97X-D3(BJ)'s orbitals in that basis, with their binding energies from PySCF's G₀W₀ (density-fitted, by analytic continuation), and with no level moved. Each estimates a band of the photoelectron spectrum, without spin–orbit coupling, though beyond about 20 eV a real band often breaks up into satellites. Levels that DFT puts deeper than 40 eV only keep DFT's energies, and are marked so. A level's make-up is Löwdin's, in the free atoms' orbitals. Each spin has levels of its own, which only roughly stand for the ion's multiplets.", "dipole_and_polarisability": "ωB97M-V without its VV10 term, in PySCF, with all electrons in x2c-TZVPPall and diffuse functions. The polarisability is the electronic part alone, from the dipole in small static fields."}, "checks_against_measurements": ["On 13 measured peak cross sections of main-group molecules (etchants, CO2 and halides of Si, Ga, Ge and Sn), BEB on Hartree–Fock's levels is off by a mean of 1.54 Å² (20.6%), and it misses the limits that were set beforehand (20% in values, 50% in their differences, and 85% of those with the right sign). Its mean signed error is -9.8%, and its largest is 3.71 Å². Its differences between related molecules are 38% off, and 10 of the 11 that are clearly not zero have the right sign. On those 13, BEB on G₀W₀'s levels is off by 22.7%, and misses the limits too. On 7 more (alcohols, oxides of nitrogen and C2H2), which are too few to judge, the two are off by 12.5% and 20.6%, or 16.1% and 19.5% with a rough value for SiMe4.", "The rates, and the cross sections away from the peak, aren't checked.", "On 240 measured photoelectron bands up to 20 eV, of 50 small closed-shell molecules with no metal (matched in order), G₀W₀ is off by a mean of 0.24 eV (1.6%) and at most 1.0 eV, which passes the limit of 3% that was set beforehand. On 58 measured first bands of closed shells, many with heavy atoms, G₀W₀ is off by a mean of 0.15 eV (1.3%) and at most 0.5 eV, which passes the limit of 3% that was set beforehand. Radicals' aren't checked.", "On 16 measured polarisabilities (of hydrides, halides, three metallocenes and OsO4), ωB97M-V is off by a mean of 0.31 Å³ (3.6%), which passes the limit of 6% that was set beforehand, as do its trends. It had no case like this one, so this counts as unchecked."], "vertical_ionisation_energy_eV": {"ωB97M-V": 9.27, "PBE0-D3(BJ)": 9.19, "r²SCAN-D4": 9.19, "B2GP-PLYP-D3(BJ)": 9.18, "CCSD(T)": 9.17}, "Hartree–Fock_orbitals_[binding_eV,kinetic_eV,electrons]": [[10.0, 16.9, 1, "moved to the ionisation energy"], [11.7, 18.3, 3], [12.0, 18.3, 4], [12.3, 20.3, 1], [12.4, 17.7, 1], [12.8, 21.4, 1], [13.1, 20.7, 1], [13.6, 18.6, 3], [14.0, 17.4, 1], [14.4, 19.4, 1], [17.1, 14.0, 1], [18.2, 12.8, 1], [28.2, 13.1, 3], [28.7, 12.9, 1], [29.7, 13.6, 2]], "BEB_cross_section_Å²": {"10 eV": 0.082, "12 eV": 0.376, "15 eV": 2.55, "20 eV": 6.38, "30 eV": 10.9, "50 eV": 14.0, "70 eV": 14.2, "100 eV": 13.3, "200 eV": 9.9, "500 eV": 5.53, "1000 eV": 3.28}, "its_peak": {"eV": 62, "Å²": 14.2}, "BEB_rate_coefficient_for_Maxwellian_electrons_m³_per_s": {"kT = 2 eV": {"value": 3.7e-16, "with_the_methods'_highest_and_lowest_ionisation_energies": [3.7e-16, 3.8e-16]}, "kT = 3 eV": {"value": 3.3e-15, "with_the_methods'_highest_and_lowest_ionisation_energies": [3.3e-15, 3.3e-15]}, "kT = 5 eV": {"value": 2.2e-14, "with_the_methods'_highest_and_lowest_ionisation_energies": [2.2e-14, 2.2e-14]}, "kT = 10 eV": {"value": 1.1e-13, "with_the_methods'_highest_and_lowest_ionisation_energies": [1.1e-13, 1.1e-13]}}, "on_G₀W₀'s_levels": {"G₀W₀_levels_[binding_eV,kinetic_eV,electrons,make-up]": [[9.4, 17.7, 1, "38% Br 4p, 24% Sn 5s"], [11.0, 18.7, 3, "97% Br 4p"], [11.3, 18.8, 4, "82% Br 4p"], [11.7, 18.4, 1, "72% Br 4p, 24% Cl 3p"], [11.7, 21.4, 1, "61% Cl 3p, 36% Br 4p"], [12.0, 21.5, 1, "69% Cl 3p, 30% Br 4p"], [12.3, 19.3, 1, "68% Cl 3p, 20% Br 4p"], [12.6, 18.2, 1, "58% Cl 3p, 23% Br 4p"], [12.9, 17.2, 1, "50% Br 4p, 30% Cl 3p"], [13.0, 18.6, 1, "46% Cl 3p, 35% Br 4p"], [13.2, 17.0, 1, "64% Br 4p"], [13.5, 19.3, 1, "52% Cl 3p, 31% Br 4p"], [16.2, 13.6, 1, "38% Sn 5s, 29% Br 4p"], [16.7, 12.8, 1, "45% Sn 5s, 25% Br 4p"], [24.3, 13.6, 4, "78% Br 4s"], [25.1, 13.1, 2, "65% Cl 3s"]], "BEB_cross_section_Å²": {"10 eV": 0.0588, "12 eV": 0.669, "15 eV": 3.43, "20 eV": 7.62, "30 eV": 12.6, "50 eV": 15.7, "70 eV": 15.8, "100 eV": 14.6, "200 eV": 10.8, "500 eV": 6.0, "1000 eV": 3.55}, "its_peak": {"eV": 60, "Å²": 15.9}, "BEB_rate_coefficient_for_Maxwellian_electrons_m³_per_s": {"kT = 2 eV": 4.9e-16, "kT = 3 eV": 4.1e-15, "kT = 5 eV": 2.7e-14, "kT = 10 eV": 1.3e-13}, "agreement": "Its first level, at 9.43 eV, is 1% above ωB97M-V's vertical ionisation energy without its spin–orbit shift. Its peak is 12% above that on Hartree–Fock's levels, and its rate at kT = 3 eV is 27% above theirs."}, "in_ωB97M-V": {"dipole_moment_D": 1.8, "mean_polarisability_Å³": 15.2}, "atoms_in_ωB97X-D3(BJ)_Å": "Sn 0.000 0.000 0.000; Cl 1.880 -0.861 -1.049; Br -1.482 0.868 -1.759; Br -1.128 -1.874 1.123", "run_times": ["ωB97X-D3(BJ) relaxations of a neutral species, with its vibrations, and its single points in four functionals and with spin–orbit coupling, and its ions at that structure, its Hartree–Fock orbitals and its dipole in small fields, in PySCF (4 atoms): 637 s on 4 vCPUs (AMD EPYC).", "ωB97X-D3(BJ) single points of a neutral and its cation, with the neutral's Hartree–Fock orbitals and G0W0 levels, in PySCF (4 atoms): 202 s on 4 vCPUs (Intel Xeon)."]}